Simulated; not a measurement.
{"film": "amorphous In–Ga–Zn oxide (In:Ga:Zn = 4:1:1)", "defect": "one added H", "method": "Plane-wave PAW DFT in VASP 6.6.1, with the potentials In_d, Ga_d_GW, Zn, O and H, at 450 eV, in a periodic amorphous cell of about 72 metal atoms, made self-consistent at the one k-point (¼, ¼, ¼). Each run begins with a rough one in PBEsol, which in a charged cell gives a BRMIX warning, as it starts from neutral atoms. Every run is a single point at a structure that r²SCAN relaxed in our DFT code, in a cell that a learned potential had quenched. A defect's structure is a minimum from a search about one site. It needn't be the lowest there, nor its charge the stable one. The cell has one defect for about 100 O, and a uniform background cancels any charge. Its O are matched to the perfect film's by the least movement, which also names any vacant site, and a distance from the defect is from the nearest of that site and its H. r²SCAN and LAK are meta-GGAs, and HSE06 is a screened hybrid. A shift is a core electron's binding energy, as XPS sees it, less its element's mean in the perfect cell. An initial-state shift has no hole, and is that of the depth of r²SCAN's 1s level, for the metals too. A shift with the hole comes from the cost in total energy of taking an electron from one atom's O 1s, In 3d, Ga 2p or Zn 2p shell and out of the cell, while the valence electrons relax, without spin, and the atoms and the other core electrons are held. That cost less the 1s level's depth is set against its mean over eight O, or two atoms of that metal, drawn at random from the perfect cell, and the difference is added to the initial-state shift. A defect's cell is aligned with the perfect one on the levels of the half of the atoms that lie furthest from the defect. The atoms described are any hydroxyl's O, the nearest metal to any H on metal and, where electrons are trapped, the nearby metal or pair of metals whose spheres gain most s electrons in r²SCAN. Beside an H, those must also match the metals that hold the electrons in our DFT code. If that leaves no O or no metal, the most changed one is added, which is that within 4 Å whose 1s level the defect moves most, up or down. In, Ga and Zn count as bonded to O within 2.65, 2.35 and 2.5 Å, and to H within 2.45, 2.2 and 2.25, and H to O within 1.3.", "film's_making": "The film is modelled by 7 cubic, periodic and stoichiometric cells of 174 atoms, with no surface and no hydrogen of their own. A learned potential cooled each from a melt, at 10 K/ps from 1,900 to 700 K, at no pressure. 1 more of this film's cells was dropped for beginning to crystallise. r²SCAN relaxed the cells to zero pressure, though a cube keeps a shear stress of about 1 GPa, and aged them: it put a vacancy (neutral, and +2) or a proton at each O, or a hydride beside each metal atom, relaxed, undid that and relaxed again, and kept any form that was over 0.04 eV lower with no O–O or metal–metal bond. A wider search can still find lower ones. A sputtered or ALD film isn't made so, and its structure may differ.", "known_errors": "An initial-state shift can have the wrong sign beside a defect: in our first 450 or so defects, r²SCAN's hole added 0.4 to 1.0 eV at a hydroxyl, and took 0.3 to 1.0 eV from a metal with trapped electrons, 0.2 ± 0.1 from a hydride's metal and 0.1 ± 0.2 from an O beside a vacancy. Beside a charged defect that was alone, with no free carriers, the shifts would be roughly 0.2 eV higher for each positive charge and lower for each negative one, which can be 100% of them, and that isn't added. The few drawn atoms leave the zero of the shifts with a hole unsure by about 0.04 eV, or 8% of a shift of 0.5 eV. In five defects' cells, a cutoff of 600 eV or four k-points moved r²SCAN's shifts by at most 0.01 eV, or 2% of their mean size. Between gases, such shifts were within about 5% of those of PySCF with all electrons, though each metal had only two or three gases. No larger cell was tried, and no second code has repeated a film.", "lab_check": "Against hydroxyls' measured O 1s shifts in eight crystalline hydroxides and oxyhydroxides, r²SCAN's were 14% (0.16 eV) off on average, mostly too small, which passes our bar of 25%. LAK's and HSE06's were 12% off. In amorphous InGaZnO₄, ZnGa₂O₄ and ZnAl₂O₄, seven separations of O 1s from a metal's line, less the same in that metal's own oxide, were 92% (0.23 eV) off in r²SCAN, which misses that bar, though the sources themselves scatter by 0.1 to 0.3 eV. The shifts of metal–metal bonds in GaSe and InSe had the right sign and were 33% too small, but are too few for a test. No shift at a vacancy or a hydride was checked.", "series": "XPS shifts: added H atoms in amorphous In–Ga–Zn oxide (In:Ga:Zn = 4:1:1)", "cell": {"name": "cell 3, site 166", "atoms_with_no_defect": "In48 Ga12 Zn12 O102", "side_Å": 13.18, "film's_density_g/cm³": 6.37}, "charge": "−1", "hydrogen_is": "H on metal", "atoms_within_4_Å_of_the_defect_or_described_below,_by_their_numbers_in_this_cell,_xyz_in_Å": "H 174: 0.00 0.00 0.00; Zn 69: -0.73 -1.36 -0.87; In 27: 0.62 1.28 1.12; O 166: 1.03 -1.11 -1.93; O 154: -1.58 1.72 0.94; O 108: -0.29 -2.45 0.88; O 171: -0.94 0.79 -2.48; In 43: -1.12 2.30 -1.13; O 102: 0.85 -0.11 2.66; O 130: -2.65 -0.71 -0.72; Ga 51: -0.37 -1.48 2.44; O 112: 2.75 0.85 0.71; O 77: 0.74 2.87 -0.25; In 6: 2.81 -0.30 -1.06; Ga 54: 0.72 0.35 -3.24; In 15: -3.14 0.21 1.16; O 78: 2.85 -1.94 0.38; O 122: -2.19 -1.15 2.50; O 118: 2.33 1.10 -2.54; Zn 71: 3.00 -0.77 2.00; O 81: -1.31 -2.10 -2.77; In 8: 1.35 -3.55 0.19", "about_this_form": ["This form came from a search for H on metal, which usually isn't the lowest at this charge: in r²SCAN a hydroxyl beside a metal–metal bond is often lower."], "atoms": [{"line": "O 1s of atom 171", "is": "the most changed O within 4 Å", "neighbours_(and_how_many_O_each_metal_has)": "Ga at 1.88 Å (5 O), In at 2.03 Å (5 O), In at 2.15 Å (6 O)", "from_the_defect_Å": 2.77, "in_the_perfect_film": "Ga at 1.93 Å (5 O), In at 2.09 Å (5 O), Zn at 2.16 Å (5 O), In at 2.26 Å (6 O)", "moved_from_there_Å": 0.23, "initial-state_shift_in_r²SCAN_eV": -0.23, "of_which_the_change_from_the_perfect_film_eV": -0.51, "shift_with_the_hole_eV": {"r²SCAN": -0.04, "LAK": -0.04, "HSE06": -0.05}}, {"line": "Zn 2p of atom 69", "is": "the nearest metal to an H on metal", "neighbours": "O at 2.03, 2.06, 2.11 and 2.12 Å; H at 1.77 Å; nearest metal In at 2.99 Å", "from_the_defect_Å": 1.77, "in_the_perfect_film": "O at 2.00, 2.01, 2.07, 2.11 and 2.16 Å; nearest metal In at 2.81 Å", "moved_from_there_Å": 0.34, "initial-state_shift_in_r²SCAN_eV": 0.13, "of_which_the_change_from_the_perfect_film_eV": 0.07, "shift_with_the_hole_eV": {"r²SCAN": -0.09, "LAK": -0.1, "HSE06": -0.09}}], "other_atoms_within_4_Å": {"columns": "the atom (and its neighbours), its distance from the defect in Å, its initial-state shift in r²SCAN, and the change in that from the perfect film, in eV", "rows": ["In 27 (5 O and 1 H, was 6 O) 1.81 -0.01 -0.30", "O 166 (In2GaZn) 2.45 -0.49 -0.04", "O 154 (In3Ga) 2.52 0.65 -0.10", "O 108 (InGaZn, was In2GaZn) 2.62 0.33 -0.23", "In 43 (5 O) 2.79 0.12 0.01", "O 102 (In2GaZn, was In2Ga) 2.80 0.55 0.43", "O 130 (In3Zn) 2.83 -0.12 -0.08", "Ga 51 (4 O) 2.88 0.03 0.01", "O 112 (In3Zn) 2.96 0.00 -0.13", "O 77 (In4, was In3) 2.97 -0.26 -0.11", "In 6 (5 O, was 6 O) 3.02 -0.10 0.05", "Ga 54 (5 O) 3.33 -0.23 -0.11", "In 15 (6 O) 3.36 -0.22 -0.10", "O 78 (In3Zn) 3.47 0.13 -0.03", "O 122 (In3Ga) 3.52 -0.06 -0.10", "O 118 (In2Ga) 3.62 0.03 -0.04", "Zn 71 (5 O) 3.69 -0.06 -0.10", "O 81 (In2Zn2) 3.71 -0.27 -0.19", "In 8 (5 O) 3.80 -0.32 -0.51"]}, "initial-state_shifts_in_r²SCAN_of_the_cell's_102_O": {"mean_change_from_the_perfect_film_of_the_12_within_4_Å_eV": -0.09, "greatest_eV": {"here": 0.91, "at_the_same_sites_in_the_perfect_film": 0.9}, "number_over_+0.8_eV": {"here": 2, "at_the_same_sites_in_the_perfect_film": 2}}, "rough_addition_to_the_shifts_beside_the_defect_if_it_were_alone,_with_no_background_or_free_carriers,_as_a_point_charge_in_the_film's_calculated_static_permittivity_eV": -0.18, "mean_seconds_for_one_hole_on_16_vCPUs,_with_the_last_two_starting_from_r²SCAN's_orbitals": {"the start in PBEsol": 320, "r²SCAN": 460, "LAK": 722, "HSE06": 3065}, "run_times": ["r²SCAN ground state, with core levels and field gradients, in VASP, 2 runs (174 to 175 atoms): 561 to 652 s each on 16 vCPUs (AMD EPYC, Intel Xeon).", "single points with a core hole in r²SCAN, then LAK, then HSE06, in VASP, 2 runs (175 atoms): 4,130 to 5,009 s each on 16 vCPUs (AMD EPYC).", "LAK ground state, with core levels and field gradients, in VASP (175 atoms): 902 s on 16 vCPUs (AMD EPYC).", "HSE06 ground state, with core levels and field gradients, in VASP (175 atoms): 3,197 s on 16 vCPUs (AMD EPYC)."]}